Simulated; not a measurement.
{"formula": "Ba7AuSb2O2", "space_group": "I4/mmm", "property": "Bader charges", "method": {"name": "r²SCAN+rVV10, with Bader's analysis of the density", "program": "our DFT code", "known_error": "In our tests on over 100 crystals, our DFT code's and VASP's mean charges of an element differed by 0.01 e in the median, and by about 0.3 e at most, in perchlorates, where our DFT code's match a calculation with all the electrons."}, "notes": ["Sites are numbered by element in the order of the structure's list, and are given only where an element's atoms differ by 0.05 e or more.", "A Bader charge is not an oxidation state: in a salt it's usually smaller, and in an alloy it also counts how the atoms share the space.", "Our own script averages the atoms' charges, and gives any maximum of the density on a bond between two like atoms of a non-metal or metalloid to those atoms.", "Electrons between the atoms, as in an electride, count as an atom's unless the density has a maximum there.", "The values leave out spin–orbit coupling.", "The remaining notes are on the crystal's structure and ground state.", "r²SCAN+rVV10 can give a metal moments that are too large, or that the real one lacks, and can choose the wrong order."], "caution": "The crystal's structure or ground state is in some doubt; see the notes after the results.", "structure": {"cell": {"a": 5.297, "c": 28.706}, "sites": [["Ba", "2a", 0, 0, 0], ["Ba", "4e", 0, 0, 0.1995], ["Ba", "8g", 0, 0.5, 0.0932], ["Au", "2b", 0, 0, 0.5], ["Sb", "4e", 0, 0, 0.3217], ["O", "4e", 0, 0, 0.0959]], "relaxed_in": "r²SCAN+rVV10", "starting_structure": "a calculated one from the Alexandria database"}, "values": {"mean_charges_e": {"Ba": 1.26, "Au": -2.06, "Sb": -1.9, "O": -1.48}, "charges_of_unlike_sites_e": {"Ba1": 1.16, "Ba2": 1.34, "Ba3": 1.25}, "mean_basin_volumes_Å3": {"Ba": 29.0, "Au": 49.8, "Sb": 59.0, "O": 16.0}}, "ground_state": {"method": "r²SCAN+rVV10", "program": "our DFT code", "energy_above_hull_meV_per_atom": 49, "magnetic_order": "antiferromagnetic"}, "notes_on_the_results": {"notes": ["The remaining notes are on the crystal's structure and ground state.", "The ground state's bands, in r²SCAN+rVV10, touch or overlap only slightly, and that functional can close a real gap."]}, "run_times": {"this_property": ["Our DFT code, r²SCAN+rVV10 single point with Bader charges (24 atoms, 144 k-points, spin-polarised): 2.9 min on 16 vCPUs (AMD EPYC)."]}}